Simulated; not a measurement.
{"formula": "Nb4Ga2C", "space_group": "Fd-3m", "property": "plasma frequency and Fermi velocity", "method": {"name": "r²SCAN", "program": "The DFT code and BoltzTraP2 26.3.1", "known_error": "In our tests on 28 metals, its plasma frequencies missed the measured ones by 13% in the median and were mostly too high, most of all in the magnets Fe and FeSn, at 1.7 and 2.6 times the measured."}, "notes": ["BoltzTraP2 interpolated the bands from 897 irreducible k-points. The sums over the Fermi surface are at 300 K, without spin–orbit coupling. The plasma frequency is Drude's, unscreened. All electrons are taken to have one mean free path λ, which isn't calculated. Correlations that make electrons heavier are left out."], "values": {"plasma_frequency_eV": 2.58, "rms_fermi_velocity_1e5_m_per_s": 3.52, "resistivity_times_mean_free_path_1e-16_ohm_m2": 27.6}, "structure": {"origin_choice": 2, "cell": {"a": 11.931}, "sites": [["Nb", "16c", 0, 0, 0], ["Nb", "48f", 0.4315, 0.125, 0.125], ["Ga", "32e", 0.2183, 0.2183, 0.2183], ["C", "16d", 0.5, 0.5, 0.5]], "relaxed_in": "r²SCAN", "starting_structure": "a calculated one from the Alexandria database"}, "ground_state": {"method": "r²SCAN", "program": "dft", "energy_above_hull_meV_per_atom": 54, "magnetic_order": "none"}, "notes_on_the_results": {"notes": ["On their own k-mesh, these sums have 0.31 states per eV and atom at the Fermi level."]}, "run_times": {"this_property": ["r²SCAN single point with band energies, 12 runs (28 atoms, 5×5×5 k-mesh): from 8 s (bands at 29 k-points) to 80 s (bands at 320 k-points) on 16 vCPUs (AMD EPYC), summing to 11 min.", "BoltzTraP2, band interpolation and Boltzmann transport, 6 runs (28 atoms, 14 bands): from 3 s (16 irreducible k-points) to 18 s (897 irreducible k-points) on 4 vCPUs (Intel Xeon), summing to 36 s.", "Together these used 2.9 vCPU-hours."]}}